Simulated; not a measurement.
{"formula": "La2AgAu4Zn3", "space_group": "P-4m2", "property": "Mössbauer parameters", "of": {"nucleus": "197Au"}, "method": {"name": "r²SCAN", "program": "dft", "known_error": "Those of linear gold(I) were 11 to 38% too small, and those of square-planar gold(III) up to 1.9 mm/s off, most of all where the measured one is near zero."}, "notes": ["Spin–orbit coupling is left out, which can move the gradients at and beside Au. In our tests it moved some heavy elements' by next to nothing, and Bi's in Bi₂Se₃ by over half.", "The line was fitted to shifts from −1.47 to +2.45 mm/s, so one outside that range may be further off."], "caution": "Some of these results are doubtful; see the notes after them.", "values": {"sites": {"Au1": {"isomer_shift_mm_per_s": null, "quadrupole_splitting_mm_per_s": -0.54, "Vzz_1e21_V_per_m2": -5.07, "asymmetry": 0, "Vzz_axis": "along c"}, "Au2": {"isomer_shift_mm_per_s": null, "quadrupole_splitting_mm_per_s": -0.43, "Vzz_1e21_V_per_m2": -4.03, "asymmetry": 0, "Vzz_axis": "along c"}, "Au3": {"isomer_shift_mm_per_s": null, "quadrupole_splitting_mm_per_s": -1.51, "Vzz_1e21_V_per_m2": -13.5, "asymmetry": 0.58, "Vzz_axis": "along c (towards a neighbouring Zn)"}}}, "structure": {"cell": {"a": 4.341, "c": 11.199}, "sites": [["La", "2g", 0, 0.5, 0.2541], ["Ag", "1a", 0, 0, 0], ["Au", "1c", 0.5, 0.5, 0.5], ["Au", "1d", 0, 0, 0.5], ["Au", "2g", 0, 0.5, 0.8518], ["Zn", "1b", 0.5, 0.5, 0], ["Zn", "2g", 0, 0.5, 0.6256]], "relaxed_in": "r²SCAN", "starting_structure": "a calculated one from the Alexandria database"}, "ground_state": {"method": "r²SCAN", "program": "dft", "energy_above_hull_meV_per_atom": 45, "magnetic_order": "none"}, "notes_on_the_results": {"notes": ["The parameters are for atoms at rest. Velocities are for the γ ray of 77.3 keV. The splitting has the sign of eQVzz, for the ground level's tabulated quadrupole moment Q of +547 mb (Stone, IAEA, INDC(NDS)-0833, 2021). A site's number counts its element's sites in the structure's order.", "At Au1 the isomer shift comes out as +3.69 mm/s.", "At Au1, a coarser mesh of k-points changes the quadrupole splitting by 0.03 mm/s.", "At Au2 the isomer shift comes out as +3.72 mm/s.", "At Au3 the isomer shift comes out as +5.23 mm/s.", "By Löwdin's projections in the DFT code, Au1's d orbitals hold 9.73 electrons, and dxy + dx²−y² − (dxz + dyz)/2 − dz² is +0.02, with z along the axis of Vzz; Au2's d orbitals hold 9.73 electrons, and dxy + dx²−y² − (dxz + dyz)/2 − dz² is +0.02, with z along the axis of Vzz; Au3's d orbitals hold 9.69 electrons, and dxy + dx²−y² − (dxz + dyz)/2 − dz² is −0.01, with z along the axis of Vzz. These counts move charge from anions to cations, so they compare only between sites with like neighbours, and to about 0.03 electron. A positive imbalance makes Vzz more positive, but uneven p orbitals, which aren't counted, often outweigh it.", "The isomer shift is against a source in Pt, from the density at the nucleus by a straight line that is fitted to the measured shifts of 12 sites. It misses those by nearly a fifth of their range, so the shift isn't given as a value."]}, "run_times": {"this_property": ["r²SCAN single point with electric field gradients (10 atoms, 1,960 k-points): 4.3 min on 4 vCPUs (Intel Xeon).", "r²SCAN single point with electric field gradients on a coarser k-mesh as a check (10 atoms, 968 k-points): 1.9 min on 4 vCPUs (Intel Xeon).", "r²SCAN single point (10 atoms, 384 k-points): 38 s on 4 vCPUs (AMD EPYC).", "Together these used 27 vCPU-minutes."]}}